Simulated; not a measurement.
{"formula": "Pd2Zn6Al", "space_group": "C2/m", "property": "plasma frequency and Fermi velocity", "method": {"name": "r²SCAN", "program": "The DFT code and BoltzTraP2 26.3.1", "known_error": "In our tests on 28 metals, its plasma frequencies missed the measured ones by 13% in the median and were mostly too high, most of all in the magnets Fe and FeSn, at 1.7 and 2.6 times the measured."}, "notes": ["BoltzTraP2 interpolated the bands from 3328 irreducible k-points. The sums over the Fermi surface are at 300 K, without spin–orbit coupling. The plasma frequency is Drude's, unscreened. All electrons are taken to have one mean free path λ, which isn't calculated. Correlations that make electrons heavier are left out."], "values": {"plasma_frequency_eV": 6.43, "rms_fermi_velocity_1e5_m_per_s": 8.87, "resistivity_times_mean_free_path_1e-16_ohm_m2": 11.7, "lowest_plasma_frequency_eV": 6.03, "highest_plasma_frequency_eV": 6.77, "resistivity_times_mean_free_path_along_best_axis_1e-16_ohm_m2": 10.9, "resistivity_times_mean_free_path_along_worst_axis_1e-16_ohm_m2": 12.1}, "structure": {"cell": {"a": 12.61, "b": 2.79, "c": 8.993, "beta": 124.32}, "sites": [["Pd", "4i", 0.3467, 0, 0.7176], ["Zn", "4i", 0.0437, 0, 0.7409], ["Zn", "4i", 0.2401, 0, 0.1111], ["Zn", "4i", 0.3762, 0, 0.4525], ["Al", "2a", 0, 0, 0]], "relaxed_in": "r²SCAN", "starting_structure": "a calculated one from the Alexandria database"}, "ground_state": {"method": "r²SCAN", "program": "dft", "energy_above_hull_meV_per_atom": 112, "magnetic_order": "none"}, "notes_on_the_results": {"notes": ["The plasma frequency is 6.77 eV normal to the ab plane, 6.46 along a and 6.03 along b, with a root mean square of 6.43. On their own k-mesh, these sums have 0.29 states per eV and atom at the Fermi level.", "The resistivity times λ is 10.9 × 10⁻¹⁶ Ω m² at 17° from the normal to the ab plane, 12.0 along b and 12.1 at 17° from a, with a harmonic mean of 11.7."]}, "run_times": {"this_property": ["r²SCAN single point with band energies, 8 runs (9 atoms, 400 k-points): from 8 s (bands at 182 k-points) to 51 s (bands at 1,169 k-points) on 16 vCPUs, summing to 2.6 min.", "BoltzTraP2, band interpolation and Boltzmann transport, 3 runs (9 atoms, 4 bands): from 9 s (182 irreducible k-points) to 13 s (1,169 irreducible k-points) on 4 vCPUs (AMD EPYC), summing to 31 s.", "BoltzTraP2, band interpolation and Boltzmann transport (9 atoms, 4 bands, 3,328 irreducible k-points): 28 s on 32 vCPUs (AMD EPYC).", "Together these used 59 vCPU-minutes."]}}